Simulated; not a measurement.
{"formula": "Sc4Co2IrCu", "space_group": "R-3m", "property": "orbital make-up of the electronic states", "method": {"name": "r²SCAN, with Löwdin's projections of the states", "program": "our DFT code", "known_error": "In our tests on 61 crystals, our DFT code and VASP agreed within 0.05 eV on a centre and 1 point on a share nine times in ten, but another choice of orbitals often changes a share by 10 to 60% of itself, and typically moves a centre by 0.1 eV, or by 0.3 for an early metal's d and 0.7 for a metal's p."}, "notes": ["Our DFT code projects the states on free atoms' orbitals, made orthogonal by Löwdin's method, and our own script averages over energy, so counts and shares are approximate.", "A shell's centre is the mean energy of the middle 80% of its filled states, over all its element's atoms, and its marks are the means around their 10% and 90% points. Its count includes its share of the bonds, so a formally empty shell has one too.", "Energies are from the Fermi level, and states are counted down to −12 eV, or −17 for Sc 3d. A shell may have gaps between its marks, so its centre is a mean and needn't be a level. Weight in a distant band can pull a mark far out, and the centre too.", "Densities of states are of both spins, and are converged to about 5%, except beside narrow peaks and in dips. Those at the Fermi level are averaged over about 0.1 eV, so beside a steep edge they take in its tail.", "The rest of the states lies in shells that aren't named, such as most elements' outer s, or in no orbital, as between the atoms. Most metals' empty p shells aren't projected on, so their neighbours' counts and shares take in part of that weight.", "The d shell of Sc is wide enough to take in part of the neighbours' states, so its weight in the filled states and at the Fermi level can be too high.", "These states are calculated without spin–orbit coupling, which would split Ir 5d.", "The remaining notes are on the crystal's structure and ground state.", "r²SCAN puts the magnetic metals Cr, Fe and Co too low in energy beside many of their compounds, so one that has been made can seem unstable, most of all where that element is among its competing phases.", "r²SCAN can give a metal moments that are too large, or that the real one lacks, and can choose the wrong order."], "values": {"filled_shells": {"Sc 3d": {"electrons_per_atom": 2.0, "centre_eV": -2.13, "lower_mark_eV": -4.1, "upper_mark_eV": -0.5}, "Co 3d": {"electrons_per_atom": 7.8, "centre_eV": -2.01, "lower_mark_eV": -3.4, "upper_mark_eV": -1.2}, "Ir 5d": {"electrons_per_atom": 8.1, "centre_eV": -3.04, "lower_mark_eV": -4.0, "upper_mark_eV": -1.7}, "Cu 3d": {"electrons_per_atom": 9.7, "centre_eV": -3.46, "lower_mark_eV": -3.8, "upper_mark_eV": -2.8}}, "states_at_the_fermi_level_per_eV_per_atom": 0.59, "mean_states_per_eV_per_atom_in_ranges_from_the_fermi_level": {"−1.5 to 0 eV": 0.94, "−0.3 to 0 eV": 0.45, "0 to 0.3 eV": 0.62, "0 to 1.5 eV": 0.58}, "shares_at_the_fermi_level_percent": {"Sc 3d": 47, "Co 3d": 15, "Cu 3d": 4, "Ir 5d": 3, "the rest": 31}, "states_at_the_fermi_level_per_eV_per_atom_of_its_element": {"Sc 3d": 0.56, "Co 3d": 0.35, "Ir 5d": 0.14, "Cu 3d": 0.21}}, "structure": {"cell": {"a": 4.521, "c": 22.203}, "sites": [["Sc", "6c", 0, 0, 0.1233], ["Sc", "6c", 0, 0, 0.3737], ["Co", "6c", 0, 0, 0.25], ["Ir", "3a", 0, 0, 0], ["Cu", "3b", 0, 0, 0.5]], "relaxed_in": "r²SCAN", "starting_structure": "a calculated one from the Alexandria database"}, "ground_state": {"method": "r²SCAN", "program": "our DFT code", "energy_above_hull_meV_per_atom": 21, "magnetic_order": "antiferromagnetic"}, "notes_on_the_results": {"notes": ["Within 1.5 eV of the Fermi level the density of states, per eV and atom and averaged over about 0.1 eV, is highest (2.24) at −1.40 eV. It stays above half of that from −1.58 to −1.18 eV, which reaches beyond those 1.5 eV. Within 1.5 eV of the Fermi level it is lowest (0.30) at +1.25 eV."]}, "run_times": {"this_property": ["Our DFT code, r²SCAN single point with density of states (16 atoms, 200 k-points, 1,215-point k-mesh for the density of states, spin-polarised): 1.7 min on 16 vCPUs (AMD EPYC)."]}}